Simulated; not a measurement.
{"formula": "YNiAl5", "space_group": "P4/mmm", "property": "plasma frequency and Fermi velocity", "method": {"name": "r²SCAN", "program": "The DFT code and BoltzTraP2 26.3.1", "known_error": "In our tests on 28 metals, its plasma frequencies missed the measured ones by 13% in the median and were mostly too high, most of all in the magnets Fe and FeSn, at 1.7 and 2.6 times the measured."}, "notes": ["BoltzTraP2 interpolated the bands from 168 irreducible k-points. The sums over the Fermi surface are at 300 K, without spin–orbit coupling. The plasma frequency is Drude's, unscreened. All electrons are taken to have one mean free path λ, which isn't calculated. Correlations that make electrons heavier are left out."], "structure": {"cell": {"a": 4.2, "c": 6.808}, "sites": [["Y", "1a", 0, 0, 0], ["Ni", "1b", 0, 0, 0.5], ["Al", "1c", 0.5, 0.5, 0], ["Al", "4i", 0, 0.5, 0.3083]], "relaxed_in": "r²SCAN", "starting_structure": "a calculated one from the Open Quantum Materials Database"}, "values": {"plasma_frequency_eV": 5.15, "rms_fermi_velocity_1e5_m_per_s": 7.81, "resistivity_times_mean_free_path_1e-16_ohm_m2": 15.4, "lowest_plasma_frequency_eV": 3.46, "highest_plasma_frequency_eV": 5.81, "resistivity_times_mean_free_path_along_best_axis_1e-16_ohm_m2": 12.4, "resistivity_times_mean_free_path_along_worst_axis_1e-16_ohm_m2": 29.7}, "ground_state": {"method": "r²SCAN", "program": "dft", "energy_above_hull_meV_per_atom": 42, "magnetic_order": "none"}, "notes_on_the_results": {"notes": ["The plasma frequency is 5.81 eV in the ab plane and 3.46 along c, with a root mean square of 5.15. On their own k-mesh, these sums have 0.28 states per eV and atom at the Fermi level.", "The resistivity times λ is 12.4 × 10⁻¹⁶ Ω m² in the ab plane and 29.7 along c, with a harmonic mean of 15.4."]}, "run_times": {"this_property": ["r²SCAN single point with band energies, 2 runs (7 atoms, 384 k-points): 10 s (bands at 75 k-points) and 10 s (bands at 168 k-points) on 4 vCPUs (AMD EPYC).", "r²SCAN single point with band energies (7 atoms, 384 k-points, bands at 320 k-points): 9 s on 16 vCPUs (AMD EPYC).", "BoltzTraP2, band interpolation and Boltzmann transport, 2 runs (7 atoms, 5 bands): 11 s (168 irreducible k-points) and 12 s (75 irreducible k-points) on 4 vCPUs (AMD EPYC).", "Together these used 5.3 vCPU-minutes."]}}